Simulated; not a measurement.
{"formula": "ZrNi4Ga3", "space_group": "R-3m", "property": "relaxed structure and formation energy", "method": {"name": "r²SCAN", "program": "dft", "known_error": "On alloys and other crystals with few anions or none in our tests, it missed measured formation enthalpies by 0.05 eV per atom and volumes by 1.5% on average. Its competing phases and elements may have used any of our builds. Put on one zero, their energies agreed within 0.13 meV per atom in nine of ten, but about one magnetic run in fifty ended in another state."}, "notes": ["A learned potential took the relaxation's first steps, and DFT finished it. No distortion of lower symmetry was looked for, except any that an order of spins or orbitals brings, so the crystal may be unstable against one.", "The hull is built from a list of measured and predicted phases of these elements, in the same method. Most of those were relaxed by a learned potential and then loosely by DFT, which in a few left the potential's cell as it was.", "In our tests the cohesive energies of 22 transition metals missed by 0.4 eV per atom on average, and a compound carries its elements' errors in proportion.", "The states at the Fermi level are averaged over about 0.1 eV.", "A label such as Ni1 counts that element's sites, in the structure's order.", "The formation energy is relative to ω-Zr (lower in r²SCAN than its usual form), ferromagnetic fcc Ni and α-Ga.", "Our list of phases has no other structure of this formula, so none was compared."], "values": {"formation_energy_eV_per_atom": -0.432, "energy_above_hull_meV_per_atom": 72, "cohesive_energy_eV_per_atom": 4.53, "band_gap_eV": 0.0, "states_at_fermi_level_per_eV_per_atom": 0.62, "unenhanced_sommerfeld_coefficient_mJ_per_K2_per_mol_of_atoms": 1.47, "density_g_per_cm3": 8.35, "volume_Å3_per_atom": 13.31, "magnetic_order": "none", "dimensions_of_bonding": 3, "is_polar": false, "nearest_neighbours_Å": {"Ni–Ga": 2.33, "Zr–Ni": 2.75}, "neighbours": {"Zr": "8 Ni (6 at 2.75 and 2 at 2.96 Å) and 6 Ga at 3.01 Å", "Ni1": "7 Ga (3 at 2.47, 3 at 2.54 and 1 at 2.72 Å), 6 Ni (3 at 2.76 and 3 at 2.87 Å) and 1 Zr at 2.96 Å", "Ni2": "4 Ga (1 at 2.33 and 3 at 2.36 Å), 3 Zr at 2.75 Å and 3 Ni at 2.76 Å", "Ga1": "8 Ni (2 at 2.33 and 6 at 2.47 Å) [cube]", "Ga2": "7 Ni (3 at 2.36, 3 at 2.54 and 1 at 2.72 Å), 3 Ga at 2.99 Å and 3 Zr at 3.01 Å"}, "lowest_mixture_of_other_formulas": [{"formula": "NiGa", "space_group": "P6/mmm", "share_of_atoms": 0.5, "formation_energy_eV_per_atom": -0.402, "structure_is_by_analogy": true}, {"formula": "Ni2ZrGa", "space_group": "P6_3/mmc", "share_of_atoms": 0.5, "formation_energy_eV_per_atom": -0.606, "structure_is_from": "OQMD"}], "energy_above_that_mixture_meV_per_atom": 72}, "structure": {"cell": {"a": 4.021, "c": 22.815}, "sites": [["Zr", "3a", 0, 0, 0], ["Ni", "6c", 0, 0, 0.1299], ["Ni", "6c", 0, 0, 0.3979], ["Ga", "3b", 0, 0, 0.5], ["Ga", "6c", 0, 0, 0.2492]], "relaxed_in": "r²SCAN", "before_relaxation": {"source": "a calculated one from the Alexandria database", "space_group": "R-3m", "cell": {"a": 4.095, "c": 22.692}, "sites": [["Zr", "3a", 0, 0, 0], ["Ni", "6c", 0, 0, 0.1286], ["Ni", "6c", 0, 0, 0.3959], ["Ga", "3b", 0, 0, 0.5], ["Ga", "6c", 0, 0, 0.251]]}}, "notes_on_the_results": {"notes": ["The NiGa in the mixture lies 41 meV per atom below a measured form, which is in space group Pm-3m (COD 1523760).", "The Ni₂ZrGa in the mixture lies 66 meV per atom below a measured form, which is in space group Fm-3m (COD 1522464).", "No lower state came from starting with parallel or opposed spins."]}, "run_times": {"relaxation_and_ground_state": ["The learned potential PET-OMat, first guess at the structure, which DFT may not use (8 atoms): 10 s on 4 vCPUs (AMD EPYC).", "r²SCAN single point, 9 runs (8 atoms): from 7 s (392 k-points, light settings) to 18 s (392 k-points, spin-polarised, light settings) on 4 vCPUs, summing to 1.9 min.", "r²SCAN single point, 2 runs (16 atoms, 196 k-points, spin-polarised, light settings): 10 to 13 s each on 16 vCPUs (AMD EPYC).", "r²SCAN relaxation (8 atoms, 392 k-points, 7 steps): 23 s on 4 vCPUs (AMD EPYC).", "r²SCAN single point with band energies (8 atoms, 400 k-points, bands at 213 k-points): 19 s on 4 vCPUs (AMD EPYC).", "Together these used 17 vCPU-minutes."]}}